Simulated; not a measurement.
{"formula": "NaO3", "space_group": "Imm2", "property": "infrared spectrum", "method": {"name": "r²SCAN, from the harmonic vibrations at Γ and the Born charges, with those charges from Berry phases, and with the electronic permittivity in HSE06", "program": "dft", "known_error": "In our tests of r²SCAN on 200 measured infrared and Raman lines of 41 crystals, half of the frequencies were within 1.6% and nine in ten within 7%, soft ones worst, but no intensity was compared with a measurement; none of those tests was on a magnet."}, "notes": ["In our tests HSE06's electronic permittivity was 5% below the measured one in MnO, and 7 to 25% below PBEsol+U's in four oxides.", "Only a few kinds of bond are examined in naming a mode's motion, so it may also stretch others.", "The magnetic order has less symmetry than the atoms, and the modes are averaged over its domains, so any splitting that it causes is left out.", "The lines are at their harmonic, transverse frequencies. Stability away from Γ wasn't calculated. Intensities are areas, averaged over directions and for a mole of the formula as it's written. A relative one has the largest as 100, and is null where symmetry forbids the line. Brackets give the direction of the field that is absorbed. Only the main shares of the kinetic energy are given.", "The remaining notes are on the crystal's structure and ground state.", "r²SCAN can choose the wrong magnetic order, or give one to a crystal that really has none."], "caution": "The crystal's structure or ground state is in some doubt; see the notes after the results.", "structure": {"cell": {"a": 3.433, "b": 5.307, "c": 5.684}, "sites": [["Na", "2a", 0, 0, 0], ["O", "2a", 0, 0, 0.4871], ["O", "4d", 0, 0.21, 0.6186]], "relaxed_in": "r²SCAN", "starting_structure": "a measured one from the Crystallography Open Database"}, "values": {"infrared_active_lines": 8, "strongest_line_cm-1": 890, "its_intensity_km_per_mol": 570, "total_intensity_km_per_mol": 844, "highest_polar_longitudinal_frequency_cm-1": 1101, "lines": [{"frequency_cm-1": 145, "symmetry": "B1 (∥ a)", "relative_intensity": 1, "raman_active": true, "kinetic_energy": "O 73%, Na 27%", "motion": "turns O₃ groups"}, {"frequency_cm-1": 162, "symmetry": "A2", "relative_intensity": null, "raman_active": true, "kinetic_energy": "O 100%", "motion": "turns O₃ groups"}, {"frequency_cm-1": 166, "symmetry": "B2 (∥ b)", "relative_intensity": 7, "raman_active": true, "kinetic_energy": "O 71%, Na 29%", "motion": "turns O₃ groups"}, {"frequency_cm-1": 205, "symmetry": "A1 (∥ c)", "relative_intensity": 12, "raman_active": true, "kinetic_energy": "Na 67%, O 33%"}, {"frequency_cm-1": 240, "symmetry": "B1 (∥ a)", "relative_intensity": 12, "raman_active": true, "kinetic_energy": "O 60%, Na 40%"}, {"frequency_cm-1": 251, "symmetry": "B2 (∥ b)", "relative_intensity": 14, "raman_active": true, "kinetic_energy": "O 62%, Na 38%"}, {"frequency_cm-1": 666, "symmetry": "A1 (∥ c)", "relative_intensity": 2, "raman_active": true, "kinetic_energy": "O 100%", "motion": "bends O₃ groups"}, {"frequency_cm-1": 890, "symmetry": "B2 (∥ b)", "relative_intensity": 100, "raman_active": true, "kinetic_energy": "O 100%", "motion": "stretches O–O antisymmetrically"}, {"frequency_cm-1": 1101, "symmetry": "A1 (∥ c)", "relative_intensity": 0, "raman_active": true, "kinetic_energy": "O 100%", "motion": "stretches O–O symmetrically"}]}, "ground_state": {"method": "r²SCAN", "program": "dft", "energy_above_hull_meV_per_atom": 31, "magnetic_order": "antiferromagnetic"}, "notes_on_the_results": {"notes": ["By symmetry, the optical modes are A2, seen in Raman spectra alone; and 3A1 + 2B1 + 3B2, seen in both Raman and infrared spectra.", "The Born charges, as means over directions and each element's atoms, are 1.11 for Na and −0.37 for O. A line's dipole needn't follow from the mean Born charges, since their principal values run from −1.67 to 2.01 for O.", "The remaining notes are on the crystal's structure and ground state.", "Where a spin is spread over several atoms, as here, the gap in r²SCAN was typically about half of HSE06's in our tests."]}, "run_times": {"this_property": ["r²SCAN finite-difference Γ-point phonons with their ground state (8 atoms, 144 k-points, spin-polarised): 34 s on one H100 GPU.", "r²SCAN single point with Berry-phase polarisation, 10 runs (8 atoms, 245 k-points, spin-polarised): 33 s to 1.9 min each on 4 vCPUs (Intel Xeon), summing to 10 min.", "r²SCAN single point with Berry-phase polarisation, 5 runs (8 atoms, 245 k-points, spin-polarised): 15 to 28 s each on 16 vCPUs, summing to 90 s.", "HSE06 single point (8 atoms, 45 k-points, spin-polarised): 12 s on 16 vCPUs (AMD EPYC).", "HSE06 DFPT permittivity and Born charges with their ground state (8 atoms, 45 k-points, spin-polarised): 4.8 min on 16 vCPUs (Intel Xeon).", "Together these used 2.4 vCPU-hours and 34 s of an H100."]}}